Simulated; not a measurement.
{"formula": "BaMg2Hf2O7", "space_group": "I4/mmm", "property": "refractive index and optical absorption", "method": {"name": "r²SCAN by independent particles, moved to HSE06's gap, without excitons, local fields, phonons or spin–orbit coupling", "program": "dft", "known_error": "In our tests on 54 crystals with direct gaps over 1.2 eV, it missed the refractive index measured below the gap by 3% on average, while Abbe numbers were about a quarter too high, and absorption near the edge was often only half the measured."}, "notes": ["The remaining notes are on the crystal's structure and ground state.", "The gap in r²SCAN is typically 20 to 30% too narrow, by our tests."], "caution": "Some of these results are doubtful; see the notes after them.", "values": {"refractive_index_at_long_wavelengths": 1.92, "electronic_permittivity": 3.7, "refractive_index_at_589_nm": 1.95, "refractive_index_at_589_nm_by_polarisation": {"across c": 1.96, "along c": 1.94}, "birefringence_at_long_wavelengths": 0.016, "birefringence_at_589_nm": 0.019, "abbe_number": 46, "onset_of_direct_absorption_at_1_per_μm_eV": 5.69, "onset_above_band_gap_eV": 0.48, "onset_of_direct_absorption_at_10_per_μm_eV": 6.26, "direct_absorption_at_589_nm_per_μm": 0, "efficiency_of_an_ideal_solar_cell_0.5_μm_thick_by_direct_absorption_percent": 0.0}, "structure": {"cell": {"a": 4.163, "c": 17.52}, "sites": [["Ba", "2a", 0, 0, 0], ["Mg", "4d", 0, 0.5, 0.25], ["Hf", "4e", 0, 0, 0.3823], ["O", "2b", 0, 0, 0.5], ["O", "4e", 0, 0, 0.2631], ["O", "8g", 0, 0.5, 0.1223]], "relaxed_in": "r²SCAN", "starting_structure": "a calculated one from the Alexandria database"}, "ground_state": {"method": "r²SCAN", "program": "dft", "energy_above_hull_meV_per_atom": 54, "magnetic_order": "none"}, "notes_on_the_results": {"notes": ["Every transition is moved up by 1.06 eV, which makes the least direct gap 5.67 eV, as in HSE06. The band gap in HSE06 is 5.22 eV, and without phonons nothing is absorbed between the two.", "The transition across r²SCAN's least direct gap, at Γ, is allowed: its Kane energy 2|p|²/m is 2.42 eV, as a mean over polarisations (3.6 across c and 0.00 along c). That is summed over the 2 transitions within about 0.03 eV of the lowest.", "Some polarisation reaches 1 per μm at 5.68 eV, and at 6.15 eV all of them do, a spread of 0.47 eV. By axis, it is first reached at 5.68 eV across c and 6.15 eV along c.", "Up to 13 eV, the mean ε₂, smoothed, has peaks of 7.0 at 8.5 eV and 4.9 at 11.6 eV.", "Spin–orbit coupling, which is left out, narrows the least direct gap by 0.11 eV, and may move the onsets by as much.", "The onsets share the error of HSE06's gap. In our tests on crystals other than halides to which it gave 4 to 6 eV, HSE06 missed 14 measured band gaps by 0.4 eV on average, nearly always too narrow, and 28 edges of absorption by as much, either way."]}, "run_times": {"this_property": ["HSE06 single point with band energies (12 atoms, 75 k-points, bands at 3 k-points): 21 s on 16 vCPUs (AMD EPYC).", "r²SCAN single point with independent-particle optics, 2 runs (12 atoms, 100 k-points): 11 s (1 k-point for the optics, 38 empty bands) and 2.5 min (50 empty bands) on 4 vCPUs (AMD EPYC).", "Together these used 16 vCPU-minutes."]}}